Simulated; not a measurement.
{"formula": "CuCrP2S6", "space_group": "P2_1/c", "property": "spontaneous polarisation and its reversal", "method": {"name": "the symmetry of the structure as r²SCAN+rVV10 relaxed it, within 0.03 Å", "program": "dft", "known_error": "A shallow polar well can be lost in this method, as that of SbSI, a real ferroelectric, was in our tests."}, "notes": ["The remaining notes are on the crystal's structure and ground state.", "A measured crystal that otherwise matches it is reported with a distortion to a lower symmetry, which the calculated one lacks.", "Without a U, the gap in r²SCAN+rVV10 of a compound with moments on an open d shell can be several times too narrow.", "r²SCAN+rVV10 can choose the wrong magnetic order, or give one to a crystal that really has none."], "caution": "The crystal's structure or ground state is in some doubt; see the notes after the results.", "structure": {"cell": {"a": 5.936, "b": 10.295, "c": 13.448, "beta": 106.64}, "sites": [["Cu", "4e", 0.1789, 0.2482, 0.1393], ["Cr", "4e", 0.2514, 0.5851, 0.7492], ["P", "4e", 0.2057, 0.5858, 0.1677], ["P", "4e", 0.3115, 0.5786, 0.3359], ["S", "4e", 0.0034, 0.5604, 0.3777], ["S", "4e", 0.0225, 0.5711, 0.8745], ["S", "4e", 0.0228, 0.7477, 0.6298], ["S", "4e", 0.4667, 0.7418, 0.8802], ["S", "4e", 0.4856, 0.5807, 0.6267], ["S", "4e", 0.4903, 0.0719, 0.3695]], "relaxed_in": "r²SCAN+rVV10", "starting_structure": "a measured one from the Crystallography Open Database"}, "values": {"spontaneous_polarisation_μC_per_cm2": 0}, "ground_state": {"method": "r²SCAN+rVV10", "program": "dft", "energy_above_hull_meV_per_atom": 0, "magnetic_order": "antiferromagnetic", "kind_of_order_is_decided_in_this_method": false}, "notes_on_the_results": {"notes": ["The polar starting structure relaxes into one that isn't polar, and so has nothing to reverse.", "The remaining notes are on the crystal's structure and ground state.", "The crystal's relaxation began in space group Pc with 40 atoms in the primitive cell, and ended within 0.03 Å of the higher symmetry of space group P2_1/c.", "The magnetic order is undecided, since the lowest states are too close to rank with confidence.", "The gap depends on the order: in r²SCAN+rVV10 and on the same k-points, another state, with a net moment of 3.0 μB per formula unit, has a gap that is 0.08 eV narrower."]}}